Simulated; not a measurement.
{"formula": "Li3CmS3", "space_group": "R-3", "property": "band gap", "method": {"name": "HSE06, without phonons or spin–orbit coupling, but for the values that name the coupling", "program": "dft", "known_error": "We have no test on such magnets, and in our tests on four magnetic dioxides of actinides HSE06 missed the measured gap by 0.3 eV on average."}, "notes": ["That is with the moments along c, and is only an estimate, since a magnet's band edges may be other states in the two methods.", "Coordinates of k are in the reciprocal axes of the conventional cell.", "The remaining notes are on the crystal's structure and ground state.", "Nearly all the compounds of Cm from which the hull is built are copies of like elements' compounds, so a missing competing phase is likelier than usual.", "r²SCAN can choose the wrong magnetic order, or give one to a crystal that really has none."], "values": {"band_gap_eV": 3.94, "gap_type": "indirect", "valence_top_at": "Γ", "conduction_bottom_at": "zone-boundary point k = (0.5, 0, 0.5)", "least_direct_gap_eV": 4.22, "least_direct_gap_at": "zone-boundary point k = (0.5, 0, 0.5)", "band_gap_with_spin_orbit_eV": 3.61}, "structure": {"cell": {"a": 7.04, "c": 19.613}, "sites": [["Li", "18f", 0.0101, 0.3062, 0.1223], ["Cm", "6c", 0, 0, 0.3335], ["S", "18f", 0.0041, 0.3641, 0.915]], "relaxed_in": "r²SCAN", "starting_structure": "a guess, made by putting other elements into another crystal's structure, with its cell estimated from like compounds, by learned potentials and a fit to DFT's volumes"}, "ground_state": {"method": "r²SCAN", "program": "dft", "energy_above_hull_meV_per_atom": 12, "band_gap_eV": 3.15, "band_gap_with_spin_orbit_eV": 2.83, "magnetic_order": "antiferromagnetic"}, "notes_on_the_results": {"notes": ["The gap with spin–orbit coupling is HSE06's, less the 0.33 eV that the coupling takes from the gap in r²SCAN on this structure."]}, "run_times": {"this_property": ["HSE06 single point with band energies, 2 runs (14 atoms, 25 k-points, spin-polarised): 2.1 min (bands at 1 k-point) and 2.8 min (bands at 3 k-points) on 16 vCPUs (Intel Xeon)."]}}